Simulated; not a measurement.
{"formula": "SrNiPd2In4", "space_group": "R-3m", "property": "Bader charges", "method": {"name": "r²SCAN, with Bader's analysis of the density", "program": "our DFT code", "known_error": "In our tests on over 100 crystals, our DFT code's and VASP's mean charges of an element differed by 0.01 e in the median, and by about 0.3 e at most, in perchlorates, where our DFT code's match a calculation with all the electrons."}, "notes": ["Sites are numbered by element in the order of the structure's list, and are given only where an element's atoms differ by 0.05 e or more.", "A Bader charge is not an oxidation state: in a salt it's usually smaller, and in an alloy it also counts how the atoms share the space.", "Our own script averages the atoms' charges, and gives any maximum of the density on a bond between two like atoms of a non-metal or metalloid to those atoms.", "Electrons between the atoms, as in an electride, count as an atom's unless the density has a maximum there."], "structure": {"cell": {"a": 4.508, "c": 29.676}, "sites": [["Sr", "3a", 0, 0, 0], ["Ni", "3b", 0, 0, 0.5], ["Pd", "6c", 0, 0, 0.2299], ["In", "6c", 0, 0, 0.1359], ["In", "6c", 0, 0, 0.4072]], "relaxed_in": "r²SCAN", "starting_structure": "a calculated one from the Alexandria database"}, "values": {"mean_charges_e": {"Sr": 1.38, "Ni": -0.31, "Pd": -0.83, "In": 0.15}, "charges_of_unlike_sites_e": {"In1": 0.46, "In2": -0.16}, "mean_basin_volumes_Å3": {"Sr": 22.0, "Ni": 14.3, "Pd": 22.6, "In": 23.2}}, "ground_state": {"method": "r²SCAN", "program": "our DFT code", "energy_above_hull_meV_per_atom": 82, "magnetic_order": "none"}, "run_times": {"this_property": ["Our DFT code, r²SCAN single point with Bader charges (8 atoms, 578 k-points): 33 s on 4 vCPUs (Intel Xeon)."]}}